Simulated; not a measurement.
{"formula": "Ag5Au2In", "space_group": "Pbam", "property": "Mössbauer parameters", "of": {"nucleus": "197Au"}, "method": {"name": "r²SCAN", "program": "dft", "known_error": "Those of linear gold(I) were 11 to 38% too small, and those of square-planar gold(III) up to 1.9 mm/s off, most of all where the measured one is near zero."}, "notes": ["Spin–orbit coupling is left out, which can move the gradients at and beside Au and In. In our tests it moved some heavy elements' by next to nothing, and Bi's in Bi₂Se₃ by over half."], "values": {"sites": {"Au": {"isomer_shift_mm_per_s": null, "quadrupole_splitting_mm_per_s": -0.39, "Vzz_1e21_V_per_m2": -3.68, "asymmetry": 0.02, "Vzz_axis": "at 46° to its shortest bond (to Ag)"}}}, "structure": {"cell": {"a": 5.866, "b": 11.736, "c": 4.145}, "sites": [["Ag", "2a", 0, 0, 0], ["Ag", "4g", 0.0159, 0.2497, 0], ["Ag", "4h", 0.234, 0.8711, 0.5], ["Au", "4h", 0.2407, 0.624, 0.5], ["In", "2c", 0, 0.5, 0]], "relaxed_in": "r²SCAN", "starting_structure": "a calculated one from the Alexandria database"}, "ground_state": {"method": "r²SCAN", "program": "dft", "energy_above_hull_meV_per_atom": 12, "magnetic_order": "none"}, "notes_on_the_results": {"notes": ["The parameters are for atoms at rest. Velocities are for the γ ray of 77.3 keV. The splitting has the sign of eQVzz, for the ground level's tabulated quadrupole moment Q of +547 mb (Stone, IAEA, INDC(NDS)-0833, 2021).", "At Au the isomer shift comes out as +1.63 mm/s.", "At Au, a coarser mesh of k-points changes the quadrupole splitting by 0.06 mm/s.", "By Löwdin's projections in the DFT code, Au's d orbitals hold 9.76 electrons, and dxy + dx²−y² − (dxz + dyz)/2 − dz² is −0.03, with z along the axis of Vzz. These counts move charge from anions to cations, so they compare only between sites with like neighbours, and to about 0.03 electron. A positive imbalance makes Vzz more positive, but uneven p orbitals, which aren't counted, often outweigh it.", "The isomer shift is against a source in Pt, from the density at the nucleus by a straight line that is fitted to the measured shifts of 12 sites. It misses those by nearly a fifth of their range, so the shift isn't given as a value."]}, "run_times": {"this_property": ["r²SCAN single point with electric field gradients (16 atoms, 640 k-points): 2.2 min on 4 vCPUs (Intel Xeon).", "r²SCAN single point with electric field gradients on a coarser k-mesh as a check (16 atoms, 288 k-points): 71 s on 4 vCPUs (Intel Xeon).", "r²SCAN single point (16 atoms, 288 k-points): 35 s on 16 vCPUs (Intel Xeon).", "Together these used 23 vCPU-minutes."]}}